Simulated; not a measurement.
{"formula": "PbS", "space_group": "Fm-3m", "property": "a dopant's or impurity's charge states, levels and formation energy", "of": {"defect": "Ba on Pb's site"}, "series": ["Guests on Pb's site in PbS (Fm-3m)", "Ba on Pb's site in different crystals"], "results": {"r²SCAN+rVV10": {"method": {"name": "r²SCAN+rVV10 supercell at one k-point, searched from several starting structures in PBEsol, corrected for its size, and set against HSE06's band edges, with the energies of the states that are stable or nearly so from a larger supercell of 128 atoms at four k-points", "program": "VASP 6.6.1 for the supercells and the alignment of the band edges, and our DFT code for the host's permittivities, gap in HSE06 and competing phases, with our own scripts for the search, the relaxations and the size correction", "known_error": "As it's run here, against 16 measured levels of s and p elements on a site (12 in Si or Ge), this method was 0.09 eV off on average, or 7% of the gap (34% at worst), where guessing mid-gap is 31% off. That passed our mark. It gave no value for 2 more. For impurities of all sorts it missed our pass mark in Ge, since it lacked over a fifth of the levels and it often mistook the change from one guest to another: 29 levels were 24% of the gap off on average, and mostly too high. The tests of the method as it's run here weren't blind: the calculation, and our rules for which values count, were refined after results on those cases had been seen, though nothing was fitted to them. Formation energies were checked only for 8 interstitial 3d metals in Si, and were 0.43 eV (16%) from measured ones on average, and mostly too low.", "formation_energies": "They are VASP's, all lowered by 0.03 eV, which is our DFT code's difference from it on single points at a charge of 0, each with its own elements. That is because VASP's PAW files here are lighter."}, "values": {"host_band_gap_in_HSE06_eV": 0.8, "stable_charges": [0], "transition_levels": [], "formation_energy_with_fermi_level_at_valence_band_top_eV": {"0": 0.13}, "formation_energy_with_fermi_level_in_mid_gap_eV": 0.13, "growth_for_these_energies": {"favours_the_defect": "most", "chemical_potentials_from_elements_at_0_K_eV": {"Ba": -3.55, "Pb": 0.0}, "in_equilibrium_with": ["solid BaS from the Materials Project"]}}, "bader_charges": {"method": "Bader's partition of r²SCAN+rVV10's density in our DFT code, on VASP's structures and spins, in units of e. They are usually much smaller than formal charges.", "by_the_cell's_charge": {"0": {"guest": 1.43, "atom_that_it_replaces": 1.06, "nearest_neighbours": [{"element": "S", "count": 6, "mean_charge": -1.11, "in_the_perfect_crystal": -1.06}]}}}, "second_code": {"method": "Our DFT code repeated the stable states in r²SCAN+rVV10 as single points on VASP's structures and spins, with its own PAW files and its own energies of the elements. It then searched each for a lower electronic state, with the spin free and the atoms held. The structures, the band edges, any change in a larger supercell and any hydrogen-like estimate are taken from the first calculation, so those aren't checked.", "formation_energy_from_the_elements_in_mid_gap": {"VASP_eV": -3.39, "dft_eV": -3.42, "difference_as_percent": -0.7}, "search_by_charge": {"0": "It found no state more than 0.05 eV lower."}}}, "HSE06": {"method": {"name": "HSE06 supercell at one k-point, with the atoms relaxed from where r²SCAN+rVV10 left them after a search in PBEsol, and corrected for its size, with r²SCAN+rVV10's changes of energy in a larger supercell of 128 atoms at four k-points", "program": "Our DFT code, after the semilocal runs in VASP 6.6.1, with our own scripts for the search, the relaxations and the size correction", "known_error": "As it's run here, against 18 measured levels of s and p elements on a site (13 in Si or Ge), this method was 0.08 eV off on average, or 9% of the gap (36% at worst), and mostly too high, where guessing mid-gap is 32% off. That passed our mark. For impurities of all sorts it missed our pass mark in Ge, since it lacked over a fifth of the levels and it often mistook the change from one guest to another: 30 levels were 24% of the gap off on average, and mostly too high. The tests of the method as it's run here weren't blind: the calculation, and our rules for which values count, were refined after results on those cases had been seen, though nothing was fitted to them."}, "values": {"host_band_gap_eV": 0.8, "stable_charges": [0], "transition_levels": []}}, "DD-RSH-CAM": {"method": {"name": "DD-RSH-CAM supercell at one k-point, with the atoms relaxed from where r²SCAN+rVV10 left them after a search in PBEsol, and corrected for its size, with r²SCAN+rVV10's changes of energy in a larger supercell of 128 atoms at four k-points", "program": "Our DFT code, after the semilocal runs in VASP 6.6.1, with our own scripts for the search, the relaxations and the size correction", "known_error": "As it's run here, against 16 measured levels of s and p elements on a site (13 in Si or Ge), this method was 0.10 eV off on average, or 10% of the gap (42% at worst), and mostly too high, where guessing mid-gap is 31% off. That passed our mark. It gave no value for 2 more. For impurities of all sorts it missed our pass mark in Ge, since it lacked over a fifth of the levels and it often mistook the change from one guest to another: 30 levels were 23% of the gap off on average, and mostly too high. The tests of the method as it's run here weren't blind: the calculation, and our rules for which values count, were refined after results on those cases had been seen, though nothing was fitted to them."}, "values": {"host_band_gap_eV": 0.59, "stable_charges": [0], "transition_levels": []}}}, "agreement": "The functionals r²SCAN+rVV10, HSE06 and DD-RSH-CAM agree that this defect stays neutral, with no donor or acceptor level. These results aren't independent: the hybrids start from r²SCAN+rVV10's structures and spins, or from each other's, and try no other charge, and r²SCAN+rVV10 takes HSE06's band edges.", "formation_energy_from_the_elements_in_mid_gap": {"about": "The guest comes from its element at 0 K, and any atom that it replaces returns to its own, so no compound limits their chemical potentials. The Fermi level is in the middle of HSE06's gap, and each method has its own lowest charge there. The elements have r²SCAN's structures and magnetic orders in each method, but for weak moments and moves worth under 0.05 eV, and any change that r²SCAN found in a larger supercell is added in each. Unless it's noted otherwise, the r²SCAN and rev-vdW-DF2 values are VASP's, shifted by our DFT code's difference from it on single points in r²SCAN. The HSE06 value comes from the same code and supercells as its levels, with no dispersion forces. The rev-vdW-DF2 value comes from single points in VASP on r²SCAN's structures and spins, at each charge within 0.5 eV of the lowest in r²SCAN. HSE06's and rev-vdW-DF2's formation energies haven't been checked against measurements.", "r²SCAN+rVV10": {"program": "VASP, shifted towards our DFT code", "charge": 0, "energy_eV": -3.42}, "HSE06": {"program": "our DFT code", "charge": 0, "energy_eV": -3.33, "by_charge_with_fermi_level_at_valence_band_top_eV": {"0": -3.33}}, "rev-vdW-DF2": {"program": "VASP, shifted towards our DFT code", "charge": 0, "energy_eV": -3.19}, "agreement": {"on_the_sign": "they agree", "spread_eV": 0.23, "spread_as_percent_of_the_mean_size": 7}}, "explaining_quantities": {"about": "These are for the first supercell, and the charges that came out stable, except those whose energy is only an estimate. Each functional relaxes from the last one's structure, and stops once it's predicted to gain under 8 meV more (16 in r²SCAN, after its first step), so distances may be a few hundredths of an Å off its own minimum, or still the last one's. One k-point can split bonds that should be equal, by as much as 6% for a soft centre in a narrow gap, and so a splitting of that size doesn't show a real distortion. A guest's move off its site may be false too. Orbitals are Kohn–Sham ones at the supercell's one k-point, which misses the band edges, and count from that functional's own valence-band top with no correction for the cell's charge, so they aren't transition levels. The nearest atoms needn't all be bonded.", "host_band_edges_on_r²SCAN+rVV10's_structure_with_the_mean_potentials_aligned": {"r²SCAN+rVV10": {"valence_band_top_eV": 0.0, "conduction_band_bottom_eV": 0.6}, "HSE06": {"valence_band_top_eV": -0.15, "conduction_band_bottom_eV": 0.66}}, "host_static_permittivity_in_r²SCAN_principal_values": [217.1, 217.1, 217.1], "r²SCAN+rVV10": {"moments_and_shares": "within VASP's atomic spheres", "nearest_atoms_of_the_replaced_atom_Å": {"S": [2.97, 2.97, 2.97, 2.97, 2.97, 2.97]}, "by_charge": {"0": {"no_atom_moved_in_this_functional": true, "nearest_atoms_Å": {"S": [3.06, 3.06, 3.06, 3.06, 3.07, 3.07]}, "guest_off_its_site_Å": 0.0, "largest_move_of_a_host_atom_Å": 0.1, "the_cell's_moment_μB": 0, "highest_filled_orbital": {"eV": -0.35, "percent_on_the_guest": 0}, "lowest_empty_orbital": {"eV": 0.95, "percent_on_the_guest": 0}}}}, "HSE06": {"moments_and_shares": "Hirshfeld's and Voronoi's, in our DFT code", "nearest_atoms_of_the_replaced_atom_Å": {"S": [2.97, 2.97, 2.97, 2.97, 2.97, 2.97]}, "by_charge": {"0": {"no_atom_moved_in_this_functional": true, "nearest_atoms_Å": {"S": [3.06, 3.06, 3.06, 3.06, 3.07, 3.07]}, "guest_off_its_site_Å": 0.0, "largest_move_of_a_host_atom_Å": 0.1, "the_cell's_moment_μB": 0, "highest_filled_orbital": {"eV": -0.4, "percent_on_the_guest": 1}, "lowest_empty_orbital": {"eV": 1.19, "percent_on_the_guest": 0}}}}, "DD-RSH-CAM": {"moments_and_shares": "Hirshfeld's and Voronoi's, in our DFT code", "nearest_atoms_of_the_replaced_atom_Å": {"S": [2.97, 2.97, 2.97, 2.97, 2.97, 2.97]}, "by_charge": {"0": {"no_atom_moved_in_this_functional": true, "nearest_atoms_Å": {"S": [3.06, 3.06, 3.06, 3.06, 3.07, 3.07]}, "guest_off_its_site_Å": 0.0, "largest_move_of_a_host_atom_Å": 0.1, "the_cell's_moment_μB": 0, "highest_filled_orbital": {"eV": -0.43, "percent_on_the_guest": 1}, "lowest_empty_orbital": {"eV": 0.99, "percent_on_the_guest": 0}}}}}, "structure": {"host": {"relaxed_in": "r²SCAN+rVV10", "relaxed_by": "our DFT code", "cell": {"a": 5.942}, "sites": [["Pb", "4a", 0, 0, 0], ["S", "4b", 0.5, 0.5, 0.5]], "starting_structure": "a measured one from the Crystallography Open Database"}, "defect_in_r²SCAN+rVV10": {"supercell_vectors_Å": [[8.913, 0.0, -8.913], [0.0, 8.913, -8.913], [8.913, 8.913, 0.0]], "the_16_nearest_atoms_from_the_guest_by_charge_Å": {"0": [["S", -3.06, 0.01, 0.03], ["S", -0.03, -0.01, 3.06], ["S", 3.06, 0.0, -0.03], ["S", 0.03, 0.0, -3.06], ["S", -0.01, 3.07, -0.01], ["S", 0.01, -3.07, 0.01], ["Pb", -0.01, -2.99, 2.98], ["Pb", 0.0, 2.99, 2.98], ["Pb", -2.98, 2.99, 0.01], ["Pb", -2.99, -2.99, 0.0], ["Pb", 2.98, 2.99, 0.0], ["Pb", 2.99, 0.0, 2.99], ["Pb", 2.98, -2.99, -0.01], ["Pb", 0.01, 2.99, -2.98], ["Pb", 2.99, 0.0, -2.99], ["Pb", -2.99, 0.0, -2.99]]}}}, "notes": {"on all the methods": ["Charges from +2 to −2 were calculated, in a supercell of 54 atoms whose images lie 12.6 Å apart. There, at one mean-value k-point, away from Γ, VASP relaxed 20 defect structures with PBEsol, and then, with r²SCAN+rVV10, the best at each charge that the defect held. A relaxation stops, often at its first step in the second functional, once it is predicted to gain under 4 meV more in the first or 8 meV in the second (16 after its first step), and that gain is counted. One that runs out of steps may have up to 50 meV left. The size correction (after Kumagai and Oba) uses a static permittivity of over 200. Of the structures in PBEsol, 4 began from random distortions, at a charge of 0. Where PBEsol left other forms near the best there, the lowest few were relaxed in r²SCAN+rVV10 too. That stage found no clearly lower state that is counted.", "At a charge of 0, it has 6 S at 3.06 Å, where Pb had 6 S at 2.97 Å.", "An electron that might trap itself beside it wasn't sought.", "Only the nearest neighbours are listed, so longer bonds may be left out.", "Every value leaves out spin–orbit coupling, which in r²SCAN+rVV10 narrows the host's gap by 0.48 eV (82%).", "The host was relaxed with its symmetry kept. On a coarser k-mesh that both codes took, VASP's gap with the supercell's PAW files differs from our DFT code's in HSE06 by +0.011 eV (+1.4%), and in DD-RSH-CAM by +0.051 eV (+8.7%). The conduction-band bottom is set by our DFT code's gap, so depths below it from VASP's cells would change by as much against VASP's own.", "DD-RSH-CAM's share of exact exchange comes from the electronic permittivity in r²SCAN, and wasn't made self-consistent. Fitted to the screening in the random-phase approximation on r²SCAN's bands, its inverse range is 1.22 Å⁻¹.", "Spin–orbit coupling closes the host's gap in r²SCAN, or nearly does, and may invert its bands, so that gap's change may understate how far the edges move.", "The search can still miss a lower structure. In 91 settled defects of a random sample, twelve further random starting structures at each charge that they held lowered the least energy at some Fermi level by over 0.1 eV in 11, in r²SCAN's first supercell. The median of those falls was 0.4 eV (17% of the gap), and the largest 1.9 eV. Counting unstable charges too, 27 of 424 states fell by over 0.1 eV. This record's values include no such further random structures.", "To scale any error here, 0.1 eV is 12% of this crystal's gap in HSE06. The tests and other runs of ours that the methods' notes cite mostly used earlier builds of the programs."], "on r²SCAN+rVV10": ["Aligned by the mean electrostatic potential, HSE06's valence-band top lies 0.15 eV below r²SCAN+rVV10's, and its conduction-band bottom 0.06 eV above r²SCAN+rVV10's, whose gap is 0.60 eV with the supercell's settings. Unless it is said below, a deep level stays put while those edges move, so its depth changes by that edge's shift.", "With r²SCAN+rVV10, VASP also relaxed the states that are stable or nearly so in a larger supercell, of 128 atoms whose images lie 16.8 Å apart, and corrected them likewise. That changed their energies by +0.15 eV at 0. In that cell they and the perfect crystal were last relaxed with four k-points in place of one, which by itself changed their energies by up to 0.04 eV. The results include those changes, while the structures are the first cell's. Any other charge takes the change of the nearest one that was repeated. Counting from the valence-band top, the first cell alone gave no level in the gap. A still larger cell might move the formation energy by up to as much again, either way.", "The defect is neutral at every Fermi level, with no level in the gap.", "With the Fermi level at the valence-band top, the formation energy is 2.10 eV at a charge of +2. By these runs that charge is never stable, and in a larger cell the defect may not keep it.", "The chemical potentials rest on energies at 0 K in r²SCAN+rVV10, by our DFT code, of the elements, the host and any competing phases, each relaxed within its symmetry and searched for lower magnetic states in small cells. Those phases were picked from lists of known and predicted crystals by earlier calculations and learned potentials' estimates, so one may have been missed. Unmeasured cells that seem to be only the host with a little of the guest weren't counted.", "The formation energy depends only on the difference between the two chemical potentials, and other pairs may give the same."], "on HSE06": ["Our DFT code then relaxed the perfect cell and two of the defect's structures in HSE06, on the same lattice but without dispersion forces. The perfect cell's atoms hardly moved. The valence-band top is the perfect cell's highest level, moved by HSE06's step from its k-point to the true top, and the gap of 0.8 eV is HSE06's by our DFT code.", "At each structure's end our DFT code searched for a lower electronic state, with the net spin free. The atoms were held in that search, so it can miss a state that is lower only once they have moved. For the states that count it found none more than 0.03 eV lower.", "With r²SCAN+rVV10, VASP also relaxed the states that are stable or nearly so in a larger supercell, of 128 atoms whose images lie 16.8 Å apart, and corrected them likewise. That changed their energies by +0.15 eV at 0. In that cell they and the perfect crystal were last relaxed with four k-points in place of one, which by itself changed their energies by up to 0.04 eV. HSE06 wasn't run in that cell, and its energies at those charges are given the same changes. Any other charge takes the change of the nearest one that was repeated.", "The defect is neutral at every Fermi level, with no level found in the gap. No positive state was found to be stable in the gap. No negative state was found to be stable in the gap.", "Counting from the valence-band top, the study from r²SCAN+rVV10's energies, in the same gap, has no level in the gap.", "The defect's own relaxation in HSE06 gained 0.04 eV at +2 and 0.00 eV at 0."], "on DD-RSH-CAM": ["Our DFT code then relaxed the perfect cell and two of the defect's structures in DD-RSH-CAM, on the same lattice but without dispersion forces. The perfect cell's atoms hardly moved. The valence-band top is the perfect cell's highest level, moved by DD-RSH-CAM's step from its k-point to the true top, and the gap of 0.6 eV is DD-RSH-CAM's by our DFT code. DD-RSH-CAM's share of exact exchange falls from 100% at short range to 7% at long range, which is the inverse of the crystal's electronic permittivity, and is half way between at 0.4 Å.", "At each structure's end our DFT code searched for a lower electronic state, with the net spin free. The atoms were held in that search, so it can miss a state that is lower only once they have moved. For the states that count it found none more than 0.03 eV lower.", "With r²SCAN+rVV10, VASP also relaxed the states that are stable or nearly so in a larger supercell, of 128 atoms whose images lie 16.8 Å apart, and corrected them likewise. That changed their energies by +0.15 eV at 0. In that cell they and the perfect crystal were last relaxed with four k-points in place of one, which by itself changed their energies by up to 0.04 eV. DD-RSH-CAM wasn't run in that cell, and its energies at those charges are given the same changes. Any other charge takes the change of the nearest one that was repeated.", "The defect is neutral at every Fermi level, with no level found in the gap. No positive state was found to be stable in the gap. No negative state was found to be stable in the gap.", "Counting from the valence-band top, the study from r²SCAN+rVV10's energies, in HSE06's gap of 0.8 eV, has no level in the gap.", "The defect's own relaxation in DD-RSH-CAM gained 0.03 eV at +2 and 0.00 eV at 0."]}, "run_times": ["HSE06 single point, with a search for lower states, in our DFT code (54 atoms): 236 s on 8 vCPUs (AMD EPYC).", "HSE06 relaxation, with a search for lower states, in our DFT code, 3 runs (54 atoms): 85 to 446 s each on 8 vCPUs (AMD EPYC, Intel Xeon).", "HSE06 band edges of the host in our DFT code (2 atoms): 5 s on 16 vCPUs (AMD EPYC).", "DD-RSH-CAM single point, with a search for lower states, in our DFT code (54 atoms): 211 s on 8 vCPUs (AMD EPYC).", "DD-RSH-CAM relaxation, with a search for lower states, in our DFT code, 3 runs (54 atoms): 161 to 721 s each on 8 vCPUs (AMD EPYC, Intel Xeon).", "DD-RSH-CAM band edges of the host in our DFT code (2 atoms): 6 s on 16 vCPUs (AMD EPYC).", "HSE06 single point of a reference in our DFT code, 2 runs (1 atoms): 9 to 15 s each on 8 vCPUs (AMD EPYC).", "r²SCAN+rVV10 single point, with a search for lower states, in our DFT code, 2 runs (54 atoms): 29 to 119 s each on 8 vCPUs (AMD EPYC, Intel Xeon).", "r²SCAN+rVV10 single point of a reference in our DFT code, 2 runs (1 atoms): 2 to 3 s each on 8 vCPUs (AMD EPYC)."]}